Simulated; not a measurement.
{"formula": "Li7B18Cl", "space_group": "Amm2", "property": "relaxed structure and formation energy", "method": {"name": "r²SCAN", "program": "dft", "known_error": "On alloys and other crystals with few anions or none in our tests, it missed measured formation enthalpies by 0.05 eV per atom and volumes by 1.5% on average. Its competing phases and elements may have used any of our builds. Put on one zero, their energies agreed within 0.13 meV per atom in nine of ten, but about one magnetic run in fifty ended in another state."}, "notes": ["A learned potential took the relaxation's first steps, and DFT finished it. No distortion of lower symmetry was looked for, except any that an order of spins or orbitals brings, so the crystal may be unstable against one.", "The hull is built from a list of measured and predicted phases of these elements, in the same method. Most of those were relaxed by a learned potential and then loosely by DFT, which in a few left the potential's cell as it was.", "A label such as Li1 counts that element's sites, in the structure's order.", "The formation energy is relative to bcc Li, α-rhombohedral B and Cl₂ molecules.", "Our list of phases has no other structure of this formula, so none was compared.", "The gap in r²SCAN is typically 20 to 30% too narrow, by our tests."], "structure": {"cell": {"a": 4.165, "b": 8.235, "c": 14.318}, "sites": [["Li", "2a", 0, 0, 0], ["Li", "2a", 0, 0, 0.4084], ["Li", "2b", 0.5, 0, 0.6351], ["Li", "4d", 0, 0.2251, 0.815], ["Li", "4d", 0, 0.2335, 0.1239], ["B", "4c", 0.2037, 0, 0.2165], ["B", "4e", 0.5, 0.1035, 0.4899], ["B", "4e", 0.5, 0.1036, 0.9417], ["B", "4e", 0.5, 0.108, 0.1552], ["B", "4e", 0.5, 0.1076, 0.2782], ["B", "4e", 0.5, 0.2093, 0.3823], ["B", "4e", 0.5, 0.2126, 0.051], ["B", "8f", 0.2057, 0.25, 0.4662], ["Cl", "2a", 0, 0, 0.7096]], "relaxed_in": "r²SCAN", "before_relaxation": {"source": "a guess, made by putting other elements into another crystal's structure, and relaxing or resizing it with learned potentials", "space_group": "Amm2", "cell": {"a": 4.163, "b": 8.227, "c": 14.263}, "sites": [["Li", "2a", 0, 0, 0], ["Li", "2a", 0, 0, 0.3832], ["Li", "2b", 0.5, 0, 0.6213], ["Li", "4d", 0, 0.214, 0.8045], ["Li", "4d", 0, 0.2411, 0.1113], ["B", "4c", 0.2027, 0, 0.2016], ["B", "4e", 0.5, 0.1029, 0.4758], ["B", "4e", 0.5, 0.103, 0.9254], ["B", "4e", 0.5, 0.1087, 0.1404], ["B", "4e", 0.5, 0.109, 0.2635], ["B", "4e", 0.5, 0.2096, 0.3674], ["B", "4e", 0.5, 0.2118, 0.0366], ["B", "8f", 0.2047, 0.2497, 0.452], ["Cl", "2a", 0, 0, 0.6948]]}}, "values": {"formation_energy_eV_per_atom": -0.419, "energy_above_hull_meV_per_atom": 0, "cohesive_energy_eV_per_atom": 5.18, "band_gap_eV": 1.47, "gap_is_direct": true, "least_direct_gap_eV": 1.47, "density_g_per_cm3": 1.88, "volume_Å3_per_atom": 9.44, "magnetic_order": "none", "dimensions_of_bonding": 3, "is_polar": true, "nearest_neighbours_Å": {"B–B": 1.7, "Li–B": 2.25, "Li–Cl": 2.34}, "neighbours": {"Li1": "12 B (4 at 2.28, 4 at 2.40 and 4 at 2.82 Å) and 2 Li at 2.62 Å [6 more B at 3.17 to 3.21 Å]", "Li2": "18 B at 2.38 to 2.93 Å and 2 Li at 2.63 Å", "Li3": "4 B (2 at 2.25 and 2 at 2.65 Å), 2 Cl at 2.34 Å and 4 Li at 3.03 Å", "Li4": "6 B (2 at 2.34, 2 at 2.36 and 2 at 2.55 Å), 1 Cl at 2.39 Å and 2 Li at 2.63 and 2.76 Å [2 more B at 2.80 Å]", "Li5": "8 B at 2.34 to 2.49 Å, 1 Cl at 2.51 Å and 4 Li (1 at 2.62, 1 at 2.76 and 2 at 3.03 Å)", "B1 and B7": "5 B at 1.70 to 1.80 Å and 5 Li (2 at 2.34 to 2.49 and 3 at 2.65 to 2.87 Å)", "B2": "5 B (1 at 1.70, 3 at 1.75 and 1 at 1.77 Å) and 3 Li (1 at 2.25 and 2 at 2.53 Å)", "B3 and B4": "5 B at 1.71 to 1.80 Å and 2 Li at 2.37 to 2.40 Å", "B5 and B6": "5 B at 1.71 to 1.77 Å and 4 Li (2 at 2.36 to 2.55 and 2 at 2.73 to 2.93 Å)", "B8": "5 B (1 at 1.71 and 4 at 1.75 Å) and 4 Li at 2.28 to 2.42 Å", "Cl": "6 Li (2 at 2.34, 2 at 2.39 and 2 at 2.51 Å)"}, "lowest_mixture_of_other_formulas": [{"formula": "LiB3", "space_group": "P4/mbm", "share_of_atoms": 0.923, "formation_energy_eV_per_atom": -0.275, "structure_is_from": "the Materials Project"}, {"formula": "LiCl", "space_group": "Fm-3m", "share_of_atoms": 0.077, "formation_energy_eV_per_atom": -2.071, "structure_is_from": "the Materials Project"}], "energy_above_that_mixture_meV_per_atom": -6}, "notes_on_the_results": {"notes": ["No moments survive from a start with parallel spins.", "The band gap is direct, at Γ."]}, "run_times": {"relaxation_and_ground_state": ["The learned potential PET-MAD, first guess at the structure, which DFT may not use (26 atoms): 17 s on 4 vCPUs (Intel Xeon).", "r²SCAN single point (26 atoms, 54 k-points, spin-polarised): 24 s on 4 vCPUs (Intel Xeon).", "r²SCAN single point (26 atoms, 168 k-points): 10 s on 16 vCPUs (Intel Xeon).", "r²SCAN relaxation (26 atoms, 54 k-points, 6 steps): 10 s on 16 vCPUs (Intel Xeon).", "r²SCAN single point with band energies (26 atoms, 54 k-points, bands at 70 k-points): 17 s on 16 vCPUs (Intel Xeon).", "r²SCAN single point with band energies (26 atoms, 54 k-points, bands at 16 k-points): 16 s on 4 vCPUs (Intel Xeon).", "Together these used 14 vCPU-minutes."]}}